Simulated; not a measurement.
{"formula": "CsRbGd2O4", "space_group": "P-6m2", "property": "band gap", "method": {"name": "HSE06, without phonons or spin–orbit coupling", "program": "dft", "known_error": "In our tests on crystals other than halides to which it gave 4 to 6 eV, HSE06 missed 14 measured band gaps by 0.4 eV on average, nearly always too narrow, and 28 edges of absorption by as much, either way."}, "notes": ["Whether the gap is direct is judged in the zone of the magnetic cell, which is twice as large as the crystal's primitive cell and folds its bands.", "HSE06 with spin–orbit coupling isn't set up here for magnets.", "The remaining notes are on the crystal's structure and ground state.", "r²SCAN can choose the wrong magnetic order, or give one to a crystal that really has none."], "values": {"band_gap_eV": 4.44, "gap_type": "indirect", "least_direct_gap_eV": 4.49, "band_gap_with_spin_orbit_eV": null}, "structure": {"cell": {"a": 3.565, "c": 13.366}, "sites": [["Cs", "1a", 0, 0, 0], ["Rb", "1d", "1/3", "2/3", 0.5], ["Gd", "2i", "2/3", "1/3", 0.2569], ["O", "2g", 0, 0, 0.3433], ["O", "2h", "1/3", "2/3", 0.1709]], "relaxed_in": "r²SCAN", "starting_structure": "a calculated one from the Open Quantum Materials Database"}, "ground_state": {"method": "r²SCAN", "program": "dft", "energy_above_hull_meV_per_atom": 1, "band_gap_eV": 3.42, "magnetic_order": "antiferromagnetic"}, "run_times": {"this_property": ["HSE06 single point with band energies (16 atoms, 36 k-points, bands at 5 k-points, spin-polarised): 2.7 min on 16 vCPUs (Intel Xeon)."]}}